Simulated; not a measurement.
{"formula": "PuAuBi2", "space_group": "P4/nmm", "property": "plasma frequency and Fermi velocity", "method": {"name": "r²SCAN+rVV10", "program": "The DFT code and BoltzTraP2 26.3.1", "known_error": "In our tests on 28 metals, its plasma frequencies missed the measured ones by 13% in the median and were mostly too high, most of all in the magnets Fe and FeSn, at 1.7 and 2.6 times the measured."}, "notes": ["BoltzTraP2 interpolated the bands from 654 irreducible k-points. The sums over the Fermi surface are at 300 K, without spin–orbit coupling. The plasma frequency is Drude's, unscreened. All electrons are taken to have one mean free path λ, which isn't calculated. Correlations that make electrons heavier are left out.", "In reality an actinide's 5f bands are much changed by spin–orbit coupling and by correlation, which are left out, so these figures are only a rough guide wherever those bands reach the Fermi level.", "These are the figures of the magnetic order that is given, and can change much with that order.", "The remaining notes are on the crystal's structure and ground state.", "A partly filled 5f shell has several states in r²SCAN, and a calculation can end in one that is up to 0.1 eV per atom above the lowest, with another gap and another ranking of the magnetic orders. In our tests, r²SCAN's volumes for metals with moments on plutonium ran from 6% too small to 10% too large.", "The ground state's moments on plutonium are the spins alone, without the orbital moments that spin–orbit coupling brings. The real moments on plutonium, and their order, may be quite different, and in many such metals they vanish.", "DFT can miss strong correlation in the 5f bands of plutonium, so the real states at the Fermi level may be quite different.", "r²SCAN+rVV10 can give a metal moments that are too large, or that the real one lacks, and can choose the wrong order."], "caution": "The crystal's structure or ground state is in some doubt; see the notes after the results.", "structure": {"origin_choice": 2, "cell": {"a": 4.608, "c": 9.8}, "sites": [["Pu", "2c", 0.25, 0.25, 0.2344], ["Au", "2a", 0.75, 0.25, 0], ["Bi", "2b", 0.75, 0.25, 0.5], ["Bi", "2c", 0.25, 0.25, 0.8081]], "relaxed_in": "r²SCAN+rVV10", "starting_structure": "a guess, made by putting other elements into another crystal's structure, and relaxing or resizing it with learned potentials"}, "values": {"plasma_frequency_eV": 3.14, "rms_fermi_velocity_1e5_m_per_s": 4.12, "resistivity_times_mean_free_path_1e-16_ohm_m2": 24.0, "lowest_plasma_frequency_eV": 1.53, "highest_plasma_frequency_eV": 3.68, "resistivity_times_mean_free_path_along_best_axis_1e-16_ohm_m2": 18.2, "resistivity_times_mean_free_path_along_worst_axis_1e-16_ohm_m2": 64.6}, "ground_state": {"method": "r²SCAN+rVV10", "program": "dft", "energy_above_hull_meV_per_atom": 0, "magnetic_order": "antiferromagnetic"}, "notes_on_the_results": {"notes": ["The plasma frequency is 3.68 eV in the ab plane and 1.53 along c, with a root mean square of 3.14. On their own k-mesh, these sums have 0.58 states per eV and atom at the Fermi level.", "The resistivity times λ is 18.2 × 10⁻¹⁶ Ω m² in the ab plane and 64.6 along c, with a harmonic mean of 24.0.", "The remaining notes are on the crystal's structure and ground state.", "Spin–orbit coupling takes the ground state's density of states at the Fermi level from 0.63 to 0.83 per eV per atom. So large a change may come from a sharp peak, and is then unreliable."]}, "run_times": {"this_property": ["r²SCAN+rVV10 single point with band energies, 7 runs (8 atoms, 432 k-points, spin-polarised): from 49 s (bands at 252 k-points) to 4.2 min (bands at 654 k-points) on 16 vCPUs, summing to 14 min.", "BoltzTraP2, band interpolation and Boltzmann transport, 4 runs (8 atoms): from 4 s (12 bands, 50 irreducible k-points) to 7 s (12 bands, 654 irreducible k-points) on 4 vCPUs (AMD EPYC), summing to 21 s.", "Together these used 3.6 vCPU-hours."]}}